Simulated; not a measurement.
{"formula": "OsSbTe", "space_group": "P2_1/c", "property": "Bader charges", "method": {"name": "r²SCAN, with Bader's analysis of the density", "program": "our DFT code", "known_error": "In our tests on over 100 crystals, our DFT code's and VASP's mean charges of an element differed by 0.01 e in the median, and by about 0.3 e at most, in perchlorates, where our DFT code's match a calculation with all the electrons."}, "notes": ["A Bader charge is not an oxidation state: in a salt it's usually smaller, and in an alloy it also counts how the atoms share the space.", "Our own script averages the atoms' charges, and gives any maximum of the density on a bond between two like atoms of a non-metal or metalloid to those atoms.", "The values leave out spin–orbit coupling."], "caution": "The crystal's structure or ground state is in some doubt; see the notes after the results.", "structure": {"cell": {"a": 6.663, "b": 6.564, "c": 6.734, "beta": 113.63}, "sites": [["Os", "4e", 0.2238, 0.0009, 0.2051], ["Sb", "4e", 0.3598, 0.1391, 0.6154], ["Te", "4e", 0.1534, 0.6345, 0.318]], "relaxed_in": "r²SCAN", "starting_structure": "a calculated one from the Materials Project"}, "values": {"mean_charges_e": {"Os": -0.41, "Sb": 0.39, "Te": 0.02}, "mean_basin_volumes_Å3": {"Os": 20.1, "Sb": 22.7, "Te": 24.6}}, "ground_state": {"method": "r²SCAN", "program": "our DFT code", "energy_above_hull_meV_per_atom": 0, "magnetic_order": "none"}, "notes_on_the_results": {"notes": ["The remaining notes are on the crystal's structure and ground state.", "Without spin–orbit coupling, a narrow gap in r²SCAN of a compound of Sb, Te, Hg or Tl can be too wide as well as too narrow."]}, "run_times": {"this_property": ["Our DFT code, r²SCAN single point with Bader charges (12 atoms, 150 k-points): 32 s on 4 vCPUs (AMD EPYC)."]}}